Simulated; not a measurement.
{"formula": "Na3PS4", "space_group": "P-42_1c", "property": "relaxed structure and ground state", "method": {"name": "revPBE", "program": "dft", "in_general": "The crystal is relaxed with density functional theory in a plane-wave PAW code, using revPBE, a GGA functional, with spin. DFT starts from a learned potential's guess (PET-MAD or PET-OMat) where that lies near the starting structure, and from the starting structure too where the guess goes far. A few collinear magnetic orders are tried wherever a moment survives, and the relaxation keeps the starting symmetry unless such an order lowers it. All this is at 0 K, for perfectly ordered crystals, without zero-point energy, spin–orbit coupling, a Hubbard U or long-range dispersion forces."}, "values": {"volume_Å3_per_atom": 23.35, "density_g_per_cm3": 2.03, "formation_energy_eV_per_atom": -0.852, "band_gap_eV": 2.41, "least_direct_gap_eV": 2.41, "magnetic_order": "none"}, "structure": {"cell": {"a": 7.151, "c": 7.306}, "sites": [["Na", "2a", 0, 0, 0], ["Na", "4d", 0, 0.5, 0.0926], ["P", "2b", 0, 0, 0.5], ["S", "8e", 0.1478, 0.1871, 0.3374]], "relaxed_in": "revPBE", "starting_structure": "a measured one from the Crystallography Open Database", "before_relaxation": {"space_group": "P-42_1c", "cell": {"a": 6.959, "c": 7.083}, "sites": [["Na", "2a", 0, 0, 0], ["Na", "4d", 0, 0.5, 0.0719], ["P", "2b", 0, 0, 0.5], ["S", "8e", 0.1545, 0.1859, 0.3339]]}}, "measured": ["Measured at 300 K: a = 6.959 Å and c = 7.083 Å (Nishimura et al., Journal of Materials Chemistry A, 2017; COD 7229732). The relaxed volume is 8.9% larger. In the measured cell, the relaxed fractional coordinates put every atom within 0.15 Å of its measured place."], "notes_on_the_results": {"notes": ["Relaxed Na₃PS₄: space group P-42_1c, 16 atoms in the primitive cell, 23.35 Å³ per atom, 2.03 g/cm³", "Neighbours: Na1 has 8 S (4 at 3.00 and 4 at 3.57 Å) [NaS₈ triangular dodecahedron]. Na2 has 6 S (2 at 2.90, 2 at 3.05 and 2 at 3.10 Å). P has 4 S at 2.08 Å. S has 1 P at 2.08 Å and 5 Na (4 at 2.90 to 3.10 and 1 at 3.57 Å). The shortest Na–Na distance is 3.64 Å and Na–P 3.64 Å.", "Formation energy: −0.852 eV per atom, from bcc Na (space group Im-3m), black P (space group Cmce; measured enthalpies usually start from red P or else from white P, which lies higher) and orthorhombic S₈ (space group Fddd).", "Magnetism: no moments survive from a start with parallel spins.", "Band gap (revPBE): 2.41 eV, direct, at Γ."]}, "run_times": {"this_calculation": ["revPBE single point, 2 runs (16 atoms): 9 s (36 k-points, spin-polarised) and 21 s (96 k-points) on 4 vCPUs.", "revPBE relaxation (16 atoms, 36 k-points, 6 steps): 27 s on 4 vCPUs (Intel Xeon).", "revPBE single point with band energies, 2 runs (16 atoms, 36 k-points): 14 s (bands at 3 k-points) and 21 s (bands at 24 k-points) on 4 vCPUs (Intel Xeon).", "Together these used 6.1 vCPU-minutes."]}}